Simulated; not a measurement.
{"molecule": "Cu(C2H4)", "what": "The cross section and rate for the ionisation of (ethylene)copper by electrons, with its polarisability, in the gas", "formula": "C2H4Cu", "ligands": {"C2H4": "ethylene"}, "about": "Each species is calculated as one molecule in vacuum, in its lowest form found. Molecules are chosen to fill series, and some have never been made.", "series": ["The ions of M(C2H4), in the gas", "The ions of CuL (L neutral), in the gas"], "method": {"structure": "The lowest form found of the neutral, a doublet, from starts that the learned potential OrbMol-v2 proposed. It was relaxed in ωB97X-D3(BJ), in PySCF.", "cross_section": "The binary-encounter-Bethe (BEB) model of Kim and Rudd (Phys. Rev. A 50, 3954), a formula with no fitted constant, on the binding and kinetic energies of Hartree–Fock orbitals from PySCF 2.15.1. Those are in def2-TZVP. The level with the largest share (98%) of the orbital that ωB97X-D3(BJ)'s ion lacks is moved to ωB97M-V's vertical ionisation energy, as is any that lies above that, and the others keep Hartree–Fock's energies, which are often too deep. The rates depend strongly on those levels, so they're rougher than the peak. It's the total over all the ions that a collision gives, but leaves out excitation followed by autoionisation. Orbitals of like energies are listed together. Atoms beyond Ne have that basis uncontracted, and SBKJC core potentials, after Huo and Kim (Chem. Phys. Lett. 319, 576). Ionisation from those cores is left out.", "on_G₀W₀'s_levels": "The same sum, on ωB97X-D3(BJ)'s orbitals in that basis, with their binding energies from PySCF's G₀W₀ (density-fitted, by analytic continuation), and with no level moved. Each estimates a band of the photoelectron spectrum, without spin–orbit coupling, though beyond about 20 eV a real band often breaks up into satellites. Levels that DFT puts deeper than 40 eV only keep DFT's energies, and are marked so. A level's make-up is Löwdin's, in the free atoms' orbitals. Each spin has levels of its own, which only roughly stand for the ion's multiplets.", "dipole_and_polarisability": "ωB97M-V without its VV10 term, in PySCF, with all electrons in x2c-TZVPPall and diffuse functions. The polarisability is the electronic part alone, from the dipole in small static fields."}, "checks_against_measurements": ["On 1 measured peak cross section of a transition metal's compound, BEB on Hartree–Fock's levels is off by 0.30 Å² (2.0%), but that is too few to judge. BEB on G₀W₀'s levels is off by 9.7%.", "The rates, and the cross sections away from the peak, aren't checked.", "On 23 measured first photoelectron bands of transition metals' compounds (mostly closed shells), G₀W₀ is off by a mean of 0.25 eV (2.6%) and at most 0.7 eV, which passes the limit of 5% that was set beforehand. Their deeper levels aren't checked.", "On 16 measured polarisabilities (of hydrides, halides, three metallocenes and OsO4), ωB97M-V is off by a mean of 0.31 Å³ (3.6%), which passes the limit of 6% that was set beforehand, as do its trends. It had no case like this one, so this counts as unchecked."], "vertical_ionisation_energy_eV": {"ωB97M-V": 6.2, "PBE0-D3(BJ)": 6.38, "r²SCAN-D4": 6.68, "B2GP-PLYP-D3(BJ)": 6.28, "CCSD(T)": 6.29}, "Hartree–Fock_orbitals_[binding_eV,kinetic_eV,electrons]": [[5.4, 10.7, 1, "moved to the ionisation energy"], [11.2, 81.4, 1], [11.4, 98.6, 1], [12.7, 252.8, 8], [13.1, 199.6, 1], [13.2, 177.9, 1], [14.8, 29.8, 2], [17.0, 35.2, 2], [18.5, 25.9, 2], [22.6, 34.0, 2], [29.3, 40.5, 2], [91.2, 137.1, 6], [139.8, 72.0, 2], [306.7, 435.9, 4]], "BEB_cross_section_Å²": {"8 eV": 0.695, "10 eV": 1.34, "12 eV": 1.85, "15 eV": 2.67, "20 eV": 4.11, "30 eV": 6.25, "50 eV": 8.05, "70 eV": 8.48, "100 eV": 8.37, "200 eV": 7.11, "500 eV": 4.62, "1000 eV": 2.97}, "its_peak": {"eV": 78, "Å²": 8.5}, "BEB_rate_coefficient_for_Maxwellian_electrons_m³_per_s": {"kT = 2 eV": {"value": 1.5e-15, "with_the_methods'_highest_and_lowest_ionisation_energies": [1.1e-15, 1.5e-15]}, "kT = 3 eV": {"value": 5.8e-15, "with_the_methods'_highest_and_lowest_ionisation_energies": [4.5e-15, 5.8e-15]}, "kT = 5 eV": {"value": 2.1e-14, "with_the_methods'_highest_and_lowest_ionisation_energies": [1.8e-14, 2.1e-14]}, "kT = 10 eV": {"value": 7.4e-14, "with_the_methods'_highest_and_lowest_ionisation_energies": [6.8e-14, 7.4e-14]}}, "on_G₀W₀'s_levels": {"G₀W₀_levels_[binding_eV,kinetic_eV,electrons,make-up]": [[6.1, 15.9, 1, "88% Cu 4s"], [8.8, 243.9, 2, "94% Cu 3d"], [9.1, 251.8, 6, "98% Cu 3d"], [9.2, 255.4, 2, "100% Cu 3d"], [11.7, 40.0, 1, "88% C 2p"], [12.0, 41.2, 1, "85% C 2p"], [13.9, 29.4, 2, "50% C 2p, 48% H 1s"], [15.6, 35.5, 2, "70% C 2p, 25% H 1s"], [17.1, 26.0, 2, "66% C 2p, 28% H 1s"], [20.4, 34.9, 2, "36% H 1s, 34% C 2s"], [25.4, 41.1, 2, "65% C 2s, 22% H 1s"], [77.7, 136.9, 6, "100% Cu 3p", "DFT's"], [121.5, 71.9, 2, "100% Cu 3s", "DFT's"], [280.5, 435.4, 4, "99% C 1s", "DFT's"]], "BEB_cross_section_Å²": {"8 eV": 0.614, "10 eV": 1.33, "12 eV": 2.1, "15 eV": 3.3, "20 eV": 5.25, "30 eV": 7.97, "50 eV": 10.1, "70 eV": 10.6, "100 eV": 10.5, "200 eV": 8.86, "500 eV": 5.77, "1000 eV": 3.72}, "its_peak": {"eV": 76, "Å²": 10.6}, "BEB_rate_coefficient_for_Maxwellian_electrons_m³_per_s": {"kT = 2 eV": 1.5e-15, "kT = 3 eV": 6.5e-15, "kT = 5 eV": 2.5e-14, "kT = 10 eV": 9.2e-14}, "agreement": "Its first level, at 6.13 eV, is 1% below ωB97M-V's vertical ionisation energy. Its peak is 25% above that on Hartree–Fock's levels, and its rate at kT = 3 eV is 11% above theirs."}, "in_ωB97M-V": {"dipole_moment_D": 2.89, "mean_polarisability_Å³": 11.9}, "atoms_in_ωB97X-D3(BJ)_Å": "Cu 0.000 0.000 0.000; C 1.867 -0.041 -1.674; C 1.257 1.136 -1.851; H 2.703 -0.149 -0.992; H 1.573 -0.922 -2.234; H 0.446 1.253 -2.562; H 1.574 2.026 -1.317", "run_times": ["ωB97X-D3(BJ) relaxations of a neutral species, with its vibrations, and its single points in four functionals and with spin–orbit coupling, and its ions at that structure, its Hartree–Fock orbitals and its dipole in small fields, in PySCF (7 atoms): 438 s on 4 vCPUs (AMD EPYC).", "ωB97X-D3(BJ) single points of a neutral and its cation, with the neutral's Hartree–Fock orbitals and G0W0 levels, in PySCF (7 atoms): 60 s on 4 vCPUs (Intel Xeon)."]}